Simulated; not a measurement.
{"material": "Fm-3m ZrO₂(110) on Im-3m Mo(110)", "what": "A dielectric film's permittivity, and the inverse capacitance of its ideal interface, calculated in r²SCAN+rVV10", "check_against_measurements": "The interface capacitance from this method failed its check against measurements, so it is only an ideal, abrupt interface's and shouldn't be taken for a real device's. On six measured capacitors it did worse than guessing, being about 60 m²/F too low for two of amorphous Al₂O₃, for which sapphire stood in, and from 7 too low to 9 too high for the others. The permittivities were far better than guessing, but also missed the bars that were set beforehand: the static one through a few crystals with soft modes, and the electronic one narrowly.", "cell": {"method": "Both lattices are from r²SCAN+rVV10 in VASP, and the electrode is strained to fit the film. This is the pair's smallest fit, whose faces needn't be those that would grow. The learned potential PET-MAD, with D3's dispersion, relaxed 32 placings and chose the endings and how the two lie. r²SCAN+rVV10 in our DFT code then relaxed the stack to 0.01 eV/Å, within any symmetry that it nearly had, and with the electrode's last 3 Å held where that potential left it. The DFT runs have no spin. It wasn't searched for unstable modes, and nothing tests whether the two would react.", "film": {"bulk_lattice_lengths_A": [5.081, 5.081, 5.081], "atoms": 108, "thickness_between_outer_atoms_A": 20.2, "plane_at_the_interface_before_relaxing": "3 Zr and 6 O"}, "electrode": {"bulk_lattice_lengths_A": [3.149, 3.149, 3.149], "atoms": 40, "thickness_between_outer_atoms_A": 8.9, "plane_at_the_interface_before_relaxing": "8 Mo", "strain_in_the_plane": "−1.2% and −1.2%"}, "shortest_distance_across": "2.29 Å, from the electrode's Mo to the film's O"}, "definitions": "The permittivity is along the film's normal. For a film of thickness t, 1/C per area is t/(ε ε₀) plus this one interface's inverse capacitance, and a capacitor's other interface adds its own. t counts from where the film would begin if all its atoms had the density of its middle, and each Å by which that plane is moved into the film adds 11.29/ε m²/F. A negative value only means that the film acts thinner than t. The added oxide thickness is the same quantity in Å of SiO₂. The electrode's imperfect screening is included. A small part of that, the Fermi level's rise within its bands, was worked out from its levels outside the program. Here t counts from 1.32 Å above the electrode's highest atom. Our DFT code's own output counts t from the input's dielectric_boundary, midway between the two sides, and lacks that small part, so it prints another value.", "with_relaxed_ions": {"method": "r²SCAN+rVV10, on 4×3 k-points with 0.15 eV of Gaussian smearing. A charged sheet over the film draws in 3×10¹² holes per cm², and the values come from a straight line through the potential's change in the film. The ions relax in its field, at 0 K, with the film free along its normal and in shear but clamped in its plane. Constant forces cancel those that the first relaxation left. Electrons were tried first, with frozen ions, and gave no value.", "program": "Our DFT code (PAW, 500 eV)", "known_error": "The permittivity was a median of 4% from measurements at room temperature, on 39 crystals, but four of the five measured above 30 came out 18 to 110% too high. The inverse capacitance failed its check, and in trials on about 40 stacks a thicker film, a tighter relaxation or an electrode's finer k-mesh moved it by up to 0.8 m²/F, but for one that then fell into another structure.", "warnings": ["Some of these results are doubtful; see the notes after them."], "errors_from_the_lines_bend_and_any_leak_alone": {"permittivity": 2.0, "inverse_capacitance_m2_per_F": 0.2}, "static_permittivity": 38.1, "inverse_interface_capacitance_m2_per_F": -1.0, "added_oxide_thickness_A": -0.3, "notes_on_the_results": {"warnings": ["The gate stack's results may be inaccurate because the permittivity varies by 6.1% near the middle of the film. Use a thicker film of one material.", "So high a permittivity rests on a soft mode, and is very sensitive to the lattice and the temperature."]}}, "with_frozen_ions": {"method": "r²SCAN+rVV10, on 4×3 k-points with 0.15 eV of Gaussian smearing. A charged sheet over the film draws in 3×10¹² holes per cm², and the values come from a straight line through the potential's change in the film. The ions are frozen. Electrons were tried first, with frozen ions, and gave no value.", "program": "Our DFT code (PAW, 500 eV)", "known_error": "The permittivity was 5% too high on average, against 36 measured crystals. This inverse capacitance wasn't compared with measurements. A k-mesh twice as fine moved it by up to 0.3 m²/F on ten electrodes. VASP repeated it within 0.5 on five of the six stacks that had a value in both codes.", "errors_from_the_lines_bend_and_any_leak_alone": {"permittivity": 0.02, "inverse_capacitance_m2_per_F": 0.08}, "electronic_permittivity": 5.33, "inverse_interface_capacitance_m2_per_F": -1.7, "added_oxide_thickness_A": -0.6}, "bulk_crystal": {"method": "The dielectric response of the film's bulk crystal in r²SCAN+rVV10, along the film's normal, at 0 K and in a fixed cell", "program": "our DFT code", "known_error": "Against measurements, the electronic value was 5% too high on average (41 crystals). The static one was a median of 5% off (43), but up to 60% too high where a mode is soft, and over three times too high in rutile.", "pressure_at_this_lattice_GPa": -0.4, "static_permittivity": 37.8, "electronic_permittivity": 5.33}, "structure": {"about": "As relaxed above. The first 108 atoms are the film's.", "cell_in_the_plane_A": [[3.593, 5.081], [-7.185, 5.081]], "symbols": "Zr O O Zr O O Zr O O Zr O O Zr O O Zr O O Zr O O Zr O O Zr O O Zr O O Zr O O Zr O O Zr O O Zr O O Zr O O Zr O O Zr O O Zr O O Zr O O Zr O O Zr O O Zr O O Zr O O Zr O O Zr O O Zr O O Zr O O Zr O O Zr O O Zr O O Zr O O Zr O O Zr O O Zr O O Zr O O Zr O O Mo Mo Mo Mo Mo Mo Mo Mo Mo Mo Mo Mo Mo Mo Mo Mo Mo Mo Mo Mo Mo Mo Mo Mo Mo Mo Mo Mo Mo Mo Mo Mo Mo Mo Mo Mo Mo Mo Mo Mo", "positions_A": "-1.80 7.62 36.68; -3.59 8.85 36.95; -3.60 6.40 36.93; -3.59 5.08 35.29; -1.79 6.34 35.12; -5.40 3.82 35.12; -1.80 7.62 33.23; -3.59 8.88 33.32; -3.58 6.35 33.33; -3.59 5.08 31.58; -1.79 6.35 31.51; -5.39 3.81 31.51; -1.80 7.62 29.69; -3.59 8.89 29.71; -3.61 6.35 29.73; -3.59 5.08 27.95; -1.82 6.35 27.94; -5.36 3.81 27.94; -1.80 7.62 26.12; -3.59 8.89 26.19; -3.57 6.35 26.11; -3.59 5.08 24.35; -1.73 6.35 24.33; -5.45 3.81 24.33; -1.80 7.62 22.48; -3.60 8.89 22.44; -3.57 6.35 22.58; -3.59 5.08 20.81; -1.89 6.37 20.71; -5.29 3.80 20.71; -1.80 7.62 18.88; -3.58 8.89 19.07; -3.71 6.38 18.90; -3.59 5.08 17.26; -1.72 6.33 17.18; -1.87 8.92 17.18; -5.39 7.62 36.68; -0.01 3.76 36.94; 0.01 1.32 36.94; -3.59 10.16 35.32; -5.39 6.34 35.10; 1.80 3.82 35.12; 1.80 2.55 33.23; 0.02 3.81 33.32; -0.02 1.28 33.32; 0.00 0.01 31.57; -5.38 6.35 31.54; 1.80 3.81 31.50; 1.79 2.54 29.69; -0.02 3.81 29.74; 0.02 1.27 29.74; 0.00 0.00 27.95; -5.39 6.35 27.90; 1.77 3.81 27.94; 1.81 2.54 26.11; 0.02 3.81 26.10; -0.01 1.27 26.10; 0.00 0.01 24.36; -5.38 6.36 24.33; 1.87 3.81 24.34; 1.79 2.54 22.53; 0.03 3.81 22.60; -0.03 1.27 22.60; -7.15 5.10 20.77; -5.39 6.33 20.82; 1.68 3.80 20.67; 1.81 2.60 18.86; -0.14 3.78 18.89; 0.14 1.30 18.89; 3.59 5.06 17.29; -5.33 6.33 16.75; 1.90 3.81 17.17; -1.80 2.55 36.68; -3.59 3.77 36.93; 0.00 6.40 36.95; 0.00 5.08 35.32; 1.79 6.34 35.12; -1.79 3.82 35.10; -1.80 2.54 33.23; -3.61 3.81 33.33; 0.00 6.36 33.32; 0.00 5.08 31.57; 1.79 6.35 31.50; -1.80 3.81 31.54; -1.79 2.54 29.69; -3.57 3.81 29.73; 0.00 6.35 29.71; 0.00 5.09 27.95; -1.77 1.27 27.94; -1.79 3.81 27.90; -1.81 2.54 26.11; -3.61 3.81 26.11; 0.00 6.36 26.19; 0.00 5.07 24.36; 1.73 6.35 24.34; -1.80 3.81 24.33; -1.79 2.54 22.53; -3.61 3.81 22.58; 0.01 6.36 22.44; -0.03 5.06 20.77; -1.68 1.28 20.67; -1.79 3.83 20.82; -1.80 2.48 18.86; -3.48 3.78 18.90; -0.02 6.35 19.07; 0.00 5.11 17.29; 1.69 6.35 17.17; -1.85 3.83 16.75; -4.04 6.35 6.00; -3.14 7.62 8.16; -4.04 6.35 10.41; -3.14 7.64 12.65; -4.09 6.37 14.76; -0.45 3.81 6.00; 0.45 5.08 8.16; -0.45 3.81 10.41; 0.45 5.09 12.68; -0.53 3.75 14.82; 2.25 3.81 6.00; 3.14 5.08 8.16; 2.24 3.82 10.41; 3.14 5.08 12.68; 2.21 3.83 14.91; -2.24 8.89 6.00; -4.94 5.08 8.16; -2.25 8.89 10.40; -4.94 5.08 12.65; -2.17 8.85 14.91; -1.35 6.35 6.00; -0.45 7.62 8.16; -1.34 6.35 10.40; -0.45 7.61 12.65; -1.42 6.40 14.91; 1.35 6.35 6.00; -1.35 2.54 8.16; 1.35 6.35 10.41; -1.33 2.52 12.65; 1.38 6.33 14.91; 0.45 1.27 6.00; 1.35 2.54 8.16; 0.45 1.27 10.41; 1.34 2.57 12.65; 0.53 1.33 14.82; -3.14 3.81 6.00; -2.24 5.08 8.16; -3.14 3.81 10.41; -2.25 5.09 12.65; -3.10 3.79 14.76"}, "run_times": ["structure search with the learned potential PET-MAD and D3 (148 atoms): 279 s on 16 vCPUs (Intel Xeon).", "r²SCAN+rVV10 relaxation of the stack in our DFT code (148 atoms): 455 s on 16 vCPUs (AMD EPYC).", "r²SCAN+rVV10 gating of the stack with frozen ions in our DFT code, 2 runs (148 atoms): 540 to 554 s each on 16 vCPUs (AMD EPYC).", "r²SCAN+rVV10 gating of the stack with relaxed ions in our DFT code (148 atoms): 1,211 s on 32 vCPUs (AMD EPYC).", "r²SCAN+rVV10 dielectric response of the bulk crystal in our DFT code (3 atoms): 14 s on 16 vCPUs (AMD EPYC)."]}